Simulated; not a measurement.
{"material": "amorphous Sm₀.₉Ti₀.₁O₁.₅₅ on Si", "family": "amorphous insulators on silicon, germanium and other cubic channels", "design": {"channel": "Si", "host": "Sm", "guest": "Ti", "share": 0.1, "nitrogen": 0}, "what": "one periodic stack of amorphous Sm₀.₉Ti₀.₁O₁.₅₅ and Si(001), with two interfaces", "formula": "Sm36Ti4O78Si88", "method": "A stack is periodic, with two abrupt interfaces on Si(001), and has no native oxide, interlayer, hydrogen or fixed charge. The insulator has just enough extra anions to take the electrons of the faces' cut bonds. The insulator was melted and quenched between the faces by the learned potential PET-MAD, with every mass set to 25 u, under restraints that keep the channel whole, its back bonds free of anions, the anions apart and the film unpolarised. Then r²SCAN relaxed it for up to about eight steps at one k-point, with the channel's inner planes held, and lined up the two sides by the potentials at their atoms. The insulator's edges are medians over 6 cells of the glass alone, which PET-MAD quenched and r²SCAN relaxed. They are from PBE0 with 1/ε∞ of exact exchange, in one snapshot of PET-MAD's zero-point and 300 K vibrations. The channel's edges are HSE06's at r²SCAN's lattice, with the valence edge raised as spin–orbit coupling raises r²SCAN's. The code is our DFT code, but for the channel's lattice and spin–orbit shift and the glass's ε∞, which are VASP's.", "check_against_measurements": {"summary": "This method failed its check, against internal photoemission from one group on 12 channels and photoemission from seven groups on silicon. Between channels, a change in the insulator's conduction edge over the channel's valence edge was 0.68 eV off (root mean square), where 0.5 was allowed and predicting no change gives 0.70. A change of insulator was 0.69 eV off for electrons, against 0.64, and 0.87 for holes, against 0.92. Without silica, both were about twice as far off as predicting no change. Against internal photoemission, the conduction edges of insulators other than silica lay 0.5 eV too low on silicon, on average, and 0.5 eV too high on germanium. Barriers for holes were 0.7 eV too high on average, and Al₂O₃'s and HfO₂'s on silicon 0.9 to 2.3 eV too high. Nine of the alloy channels weren't compared, SiGe among them. The channel's gap, which the barrier for electrons subtracts, is unchecked, as are the density, the permittivity and the bonds.", "properties": {}}, "known_limit": "Where our DFT code holds a lanthanide's 4f shell in the core, it uses pslibrary's PAW files with an added f projector. That projector was set by agreement with VASP, so a repeat in VASP isn't wholly independent.", "caveats": ["The potential feels no long-range field, and it sets where the ions near the interface end up, and so the interface's dipole. Melting eight pairs again in r²SCAN moved their mean barriers by up to 0.7 eV, and the standard errors leave that out.", "A stack has a gap if r²SCAN gives it over 0.3 eV at its one k-point. The others are averaged in, and the mean is unsound if they are the majority.", "The learned potential treated Sm as Y. DFT has Sm with its 4f shell in the core, so the edges leave out any 4f levels.", "By our own rule, a cell is partly crystallised if its cations' strongest Bragg peak is over half a perfect crystal's. Glassy ones have 0.15 to 0.4 of it, and some lie between.", "The hybrid's gaps of these glasses can miss those of real films by about 2 eV either way. Silica's is 9.9 eV against a measured 8.9 (Afanas'ev and Stesmans, 2000)."], "this_stack": {"electron_barrier_ev": 1.784, "hole_barrier_ev": 2.507, "r2scan_gap_at_one_k_point_ev": 1.168}, "mean_of_all_stacks": {"electron_barrier_ev": 1.658, "hole_barrier_ev": 2.634, "percent_with_a_gap": 100.0}, "partly_crystallised": false, "strongest_bragg_peak_of_the_cations": 0.414, "mean_atom_of_the_channel_faces": {"bonds_to_insulator_anions": 2.0, "bonds_to_insulator_cations": 0.0, "bonds_along_the_face": 0.0, "share_with_under_four_bonds": 0.0}, "largest_force_left_ev_angstrom": 0.176, "quench_ps": 13.8, "structure_from_learned_potential": {"lattice_angstrom": [[10.88, 0.0, 0.0], [0.0, 10.88, 0.0], [0.0, 0.0, 30.028]], "sites_fractional": [["Si", 0.9795, 0.9716, 0.4502], ["Si", 0.2761, 0.2573, 0.4531], ["Si", 0.0231, 0.5142, 0.4532], ["Si", 0.2263, 0.7245, 0.4482], ["Si", 0.5177, 0.0184, 0.4504], ["Si", 0.726, 0.227, 0.4609], ["Si", 0.4689, 0.4891, 0.4587], ["Si", 0.7731, 0.764, 0.4576], ["Si", 0.1272, 0.3675, 0.4097], ["Si", 0.3789, 0.1241, 0.4046], ["Si", 0.1217, 0.8702, 0.4047], ["Si", 0.3735, 0.6205, 0.4067], ["Si", 0.6248, 0.3799, 0.4154], ["Si", 0.8691, 0.1244, 0.4108], ["Si", 0.6296, 0.87, 0.4102], ["Si", 0.8767, 0.6231, 0.4098], ["Si", 0.9979, 0.2468, 0.3644], ["Si", 0.249, 0.9992, 0.3618], ["Si", 0.9955, 0.7454, 0.3612], ["Si", 0.2478, 0.4949, 0.3622], ["Si", 0.5057, 0.2564, 0.3634], ["Si", 0.7484, 0.9989, 0.3632], ["Si", 0.5013, 0.7497, 0.3637], ["Si", 0.7483, 0.4989, 0.3654], ["Si", 0.125, 0.125, 0.317], ["Si", 0.375, 0.375, 0.317], ["Si", 0.125, 0.625, 0.317], ["Si", 0.375, 0.875, 0.317], ["Si", 0.625, 0.125, 0.317], ["Si", 0.875, 0.375, 0.317], ["Si", 0.625, 0.625, 0.317], ["Si", 0.875, 0.875, 0.317], ["Si", 0.0, 0.0, 0.2717], ["Si", 0.25, 0.25, 0.2717], ["Si", 0.0, 0.5, 0.2717], ["Si", 0.25, 0.75, 0.2717], ["Si", 0.5, 0.0, 0.2717], ["Si", 0.75, 0.25, 0.2717], ["Si", 0.5, 0.5, 0.2717], ["Si", 0.75, 0.75, 0.2717], ["Si", 0.125, 0.375, 0.2264], ["Si", 0.375, 0.125, 0.2264], ["Si", 0.125, 0.875, 0.2264], ["Si", 0.375, 0.625, 0.2264], ["Si", 0.625, 0.375, 0.2264], ["Si", 0.875, 0.125, 0.2264], ["Si", 0.625, 0.875, 0.2264], ["Si", 0.875, 0.625, 0.2264], ["Si", 0.0, 0.25, 0.1812], ["Si", 0.25, 0.0, 0.1812], ["Si", 0.0, 0.75, 0.1812], ["Si", 0.25, 0.5, 0.1812], ["Si", 0.5, 0.25, 0.1812], ["Si", 0.75, 0.0, 0.1812], ["Si", 0.5, 0.75, 0.1812], ["Si", 0.75, 0.5, 0.1812], ["Si", 0.125, 0.125, 0.1359], ["Si", 0.375, 0.375, 0.1359], ["Si", 0.125, 0.625, 0.1359], ["Si", 0.375, 0.875, 0.1359], ["Si", 0.625, 0.125, 0.1359], ["Si", 0.875, 0.375, 0.1359], ["Si", 0.625, 0.625, 0.1359], ["Si", 0.875, 0.875, 0.1359], ["Si", 0.9996, 0.9999, 0.0922], ["Si", 0.2507, 0.2519, 0.0903], ["Si", 0.9962, 0.5047, 0.0896], ["Si", 0.2482, 0.7534, 0.09], ["Si", 0.4977, 0.0048, 0.0869], ["Si", 0.746, 0.2546, 0.0898], ["Si", 0.5018, 0.5016, 0.0912], ["Si", 0.7433, 0.7578, 0.0887], ["Si", 0.1283, 0.3825, 0.0466], ["Si", 0.3769, 0.1381, 0.0405], ["Si", 0.1212, 0.8793, 0.0447], ["Si", 0.3831, 0.6335, 0.0476], ["Si", 0.6243, 0.3825, 0.0422], ["Si", 0.8783, 0.129, 0.0483], ["Si", 0.6175, 0.8806, 0.0385], ["Si", 0.8734, 0.6353, 0.044], ["Si", 0.0164, 0.2423, 0.0035], ["Si", 0.2218, 0.0307, 0.0022], ["Si", 0.9794, 0.7753, 0.997], ["Si", 0.2707, 0.4992, 0.0049], ["Si", 0.474, 0.2934, 0.992], ["Si", 0.7735, 0.9937, 0.0007], ["Si", 0.505, 0.7321, 0.9923], ["Si", 0.7272, 0.5377, 0.9988], ["O", 0.3676, 0.9051, 0.8747], ["O", 0.5198, 0.7645, 0.5731], ["O", 0.6937, 0.6753, 0.7951], ["Sm", 0.2, 0.5875, 0.6617], ["Sm", 0.7497, 0.2738, 0.9463], ["Sm", 0.527, 0.0837, 0.6807], ["O", 0.744, 0.05, 0.5656], ["O", 0.0271, 0.4802, 0.6564], ["Sm", 0.1763, 0.1335, 0.906], ["O", 0.129, 0.6192, 0.4644], ["O", 0.6328, 0.5982, 0.6375], ["O", 0.7853, 0.6984, 0.7126], ["Sm", 0.0455, 0.4036, 0.7318], ["Sm", 0.4915, 0.4489, 0.6504], ["O", 0.2968, 0.3847, 0.6747], ["O", 0.503, 0.4533, 0.7257], ["O", 0.9807, 0.4599, 0.4996], ["Sm", 0.4251, 0.0415, 0.8272], ["O", 0.6626, 0.0608, 0.7331], ["O", 0.0177, 0.7359, 0.9471], ["O", 0.9481, 0.297, 0.9601], ["O", 0.8249, 0.2033, 0.7768], ["O", 0.7936, 0.4399, 0.7139], ["O", 0.2051, 0.5844, 0.9688], ["Sm", 0.6741, 0.2431, 0.5942], ["O", 0.1413, 0.6535, 0.5921], ["O", 0.2405, 0.3887, 0.5818], ["Sm", 0.0668, 0.5124, 0.922], ["Sm", 0.0729, 0.977, 0.8109], ["Sm", 0.9049, 0.2861, 0.8373], ["O", 0.8241, 0.0698, 0.8558], ["O", 0.0513, 0.0277, 0.4939], ["O", 0.8751, 0.8856, 0.9844], ["Ti", 0.7277, 0.0631, 0.8066], ["O", 0.8764, 0.8731, 0.4688], ["O", 0.6067, 0.936, 0.8178], ["Sm", 0.3907, 0.3164, 0.5473], ["Sm", 0.0212, 0.4879, 0.5686], ["Sm", 0.5205, 0.773, 0.871], ["O", 0.7375, 0.3356, 0.8802], ["O", 0.5413, 0.2718, 0.9439], ["O", 0.0589, 0.9983, 0.7363], ["Sm", 0.6634, 0.8359, 0.7534], ["Ti", 0.3444, 0.371, 0.7358], ["Sm", 0.2258, 0.7991, 0.9155], ["O", 0.3495, 0.1952, 0.867], ["O", 0.8316, 0.5393, 0.5846], ["O", 0.0813, 0.1632, 0.8403], ["O", 0.2623, 0.1893, 0.5018], ["O", 0.6014, 0.2759, 0.6622], ["O", 0.2727, 0.9957, 0.784], ["O", 0.1497, 0.7739, 0.6874], ["O", 0.18, 0.6309, 0.878], ["Sm", 0.5066, 0.5716, 0.789], ["Ti", 0.7877, 0.5647, 0.7589], ["O", 0.7756, 0.2549, 0.5106], ["O", 0.7181, 0.7075, 0.5022], ["Sm", 0.825, 0.5606, 0.6564], ["O", 0.4131, 0.7356, 0.8079], ["O", 0.4804, 0.5427, 0.509], ["O", 0.3784, 0.6267, 0.6324], ["O", 0.4978, 0.1509, 0.5789], ["Ti", 0.8145, 0.9857, 0.6236], ["Sm", 0.0841, 0.6058, 0.8165], ["O", 0.8979, 0.9106, 0.6708], ["Sm", 0.5625, 0.9634, 0.5608], ["Sm", 0.2291, 0.1011, 0.7191], ["Sm", 0.8633, 0.9097, 0.9055], ["Sm", 0.9263, 0.1335, 0.5409], ["O", 0.8446, 0.9379, 0.7752], ["O", 0.2094, 0.2785, 0.7566], ["O", 0.0669, 0.936, 0.8859], ["O", 0.7278, 0.7696, 0.8917], ["O", 0.9899, 0.2808, 0.5807], ["Sm", 0.8902, 0.0944, 0.716], ["Sm", 0.3106, 0.8113, 0.7495], ["O", 0.2706, 0.8964, 0.5759], ["O", 0.2557, 0.9799, 0.9535], ["O", 0.967, 0.9857, 0.5906], ["O", 0.4265, 0.2147, 0.728], ["Sm", 0.6449, 0.5948, 0.5575], ["O", 0.6167, 0.1225, 0.4678], ["O", 0.5026, 0.7393, 0.7239], ["O", 0.779, 0.4874, 0.9514], ["O", 0.9523, 0.5957, 0.7592], ["O", 0.5942, 0.1834, 0.8155], ["O", 0.4409, 0.7583, 0.9448], ["O", 0.2212, 0.5258, 0.7413], ["O", 0.5476, 0.5481, 0.8643], ["Sm", 0.5219, 0.7598, 0.6514], ["O", 0.9366, 0.5435, 0.8654], ["O", 0.3648, 0.3942, 0.9835], ["O", 0.3752, 0.3676, 0.4696], ["O", 0.701, 0.4425, 0.7938], ["O", 0.1438, 0.3396, 0.8988], ["Sm", 0.1294, 0.2742, 0.6329], ["O", 0.1942, 0.0895, 0.6451], ["Sm", 0.979, 0.8004, 0.729], ["Sm", 0.2505, 0.9812, 0.5126], ["Sm", 0.5285, 0.333, 0.8626], ["O", 0.1195, 0.1401, 0.9843], ["O", 0.7559, 0.0593, 0.9519], ["Sm", 0.1257, 0.9112, 0.6282], ["O", 0.8041, 0.1337, 0.6465], ["O", 0.2744, 0.7851, 0.4943], ["O", 0.398, 0.3971, 0.8043], ["O", 0.1119, 0.7867, 0.7865], ["O", 0.4522, 0.9742, 0.4968], ["O", 0.3794, 0.9544, 0.6975], ["O", 0.0306, 0.2316, 0.6968], ["Sm", 0.7465, 0.5668, 0.8799], ["Sm", 0.3199, 0.6986, 0.5622], ["O", 0.6179, 0.633, 0.9848], ["Sm", 0.6427, 0.2977, 0.7447], ["Sm", 0.2174, 0.3217, 0.8295], ["O", 0.5557, 0.4046, 0.5799], ["O", 0.0411, 0.4005, 0.8046], ["O", 0.6322, 0.9355, 0.6352]]}, "structure_after_r2scan": {"lattice_angstrom": [[10.88, 0.0, 0.0], [0.0, 10.88, 0.0], [0.0, 0.0, 30.028]], "sites_fractional": [["Si", 0.9813, 0.9678, 0.4441], ["Si", 0.273, 0.2584, 0.4553], ["Si", 0.0207, 0.5061, 0.4488], ["Si", 0.2109, 0.7232, 0.4459], ["Si", 0.508, 0.0164, 0.447], ["Si", 0.713, 0.2254, 0.4579], ["Si", 0.4625, 0.4852, 0.4574], ["Si", 0.7698, 0.7697, 0.4552], ["Si", 0.1306, 0.3657, 0.4076], ["Si", 0.3708, 0.1264, 0.4045], ["Si", 0.1163, 0.8643, 0.3993], ["Si", 0.3669, 0.6203, 0.4072], ["Si", 0.6172, 0.3784, 0.4136], ["Si", 0.8666, 0.1267, 0.4101], ["Si", 0.6239, 0.8696, 0.4085], ["Si", 0.8712, 0.6205, 0.4098], ["Si", 0.9974, 0.2462, 0.3635], ["Si", 0.2474, 0.9976, 0.3608], ["Si", 0.9886, 0.7387, 0.3592], ["Si", 0.2482, 0.4946, 0.3611], ["Si", 0.5009, 0.2541, 0.3626], ["Si", 0.7469, 0.9982, 0.3627], ["Si", 0.4977, 0.7464, 0.3632], ["Si", 0.7454, 0.4968, 0.3646], ["Si", 0.125, 0.125, 0.317], ["Si", 0.375, 0.375, 0.317], ["Si", 0.125, 0.625, 0.317], ["Si", 0.375, 0.875, 0.317], ["Si", 0.625, 0.125, 0.317], ["Si", 0.875, 0.375, 0.317], ["Si", 0.625, 0.625, 0.317], ["Si", 0.875, 0.875, 0.317], ["Si", 0.0, 0.0, 0.2717], ["Si", 0.25, 0.25, 0.2717], ["Si", 0.0, 0.5, 0.2717], ["Si", 0.25, 0.75, 0.2717], ["Si", 0.5, 0.0, 0.2717], ["Si", 0.75, 0.25, 0.2717], ["Si", 0.5, 0.5, 0.2717], ["Si", 0.75, 0.75, 0.2717], ["Si", 0.125, 0.375, 0.2264], ["Si", 0.375, 0.125, 0.2264], ["Si", 0.125, 0.875, 0.2264], ["Si", 0.375, 0.625, 0.2264], ["Si", 0.625, 0.375, 0.2264], ["Si", 0.875, 0.125, 0.2264], ["Si", 0.625, 0.875, 0.2264], ["Si", 0.875, 0.625, 0.2264], ["Si", 0.0, 0.25, 0.1812], ["Si", 0.25, 0.0, 0.1812], ["Si", 0.0, 0.75, 0.1812], ["Si", 0.25, 0.5, 0.1812], ["Si", 0.5, 0.25, 0.1812], ["Si", 0.75, 0.0, 0.1812], ["Si", 0.5, 0.75, 0.1812], ["Si", 0.75, 0.5, 0.1812], ["Si", 0.125, 0.125, 0.1359], ["Si", 0.375, 0.375, 0.1359], ["Si", 0.125, 0.625, 0.1359], ["Si", 0.375, 0.875, 0.1359], ["Si", 0.625, 0.125, 0.1359], ["Si", 0.875, 0.375, 0.1359], ["Si", 0.625, 0.625, 0.1359], ["Si", 0.875, 0.875, 0.1359], ["Si", 0.0007, 0.998, 0.0927], ["Si", 0.2525, 0.2501, 0.0911], ["Si", 0.9999, 0.5, 0.0903], ["Si", 0.2513, 0.7502, 0.0916], ["Si", 0.4995, 0.0028, 0.0881], ["Si", 0.7485, 0.2524, 0.0903], ["Si", 0.5049, 0.4989, 0.092], ["Si", 0.7461, 0.7544, 0.0895], ["Si", 0.1322, 0.3796, 0.0465], ["Si", 0.3785, 0.1345, 0.0425], ["Si", 0.1235, 0.8727, 0.0475], ["Si", 0.3871, 0.6321, 0.0497], ["Si", 0.6278, 0.3795, 0.0433], ["Si", 0.8804, 0.1279, 0.0486], ["Si", 0.6201, 0.8777, 0.0405], ["Si", 0.8763, 0.6283, 0.0458], ["Si", 0.026, 0.2336, 0.0041], ["Si", 0.2269, 0.02, 0.006], ["Si", 0.9835, 0.7684, 0.0007], ["Si", 0.2784, 0.4985, 0.0066], ["Si", 0.4759, 0.288, 0.9955], ["Si", 0.7765, 0.987, 0.0029], ["Si", 0.514, 0.7267, 0.9956], ["Si", 0.7342, 0.5322, 0.9992], ["O", 0.3715, 0.8874, 0.8755], ["O", 0.519, 0.769, 0.5655], ["O", 0.6913, 0.6438, 0.7951], ["Sm", 0.2123, 0.554, 0.6449], ["Sm", 0.7547, 0.2636, 0.9518], ["Sm", 0.5535, 0.0762, 0.6687], ["O", 0.775, 0.0382, 0.5571], ["O", 0.0245, 0.4572, 0.6512], ["Sm", 0.1989, 0.1078, 0.9064], ["O", 0.1203, 0.6135, 0.4658], ["O", 0.6495, 0.6285, 0.6329], ["O", 0.7829, 0.7052, 0.7165], ["Sm", 0.0917, 0.3987, 0.7284], ["Sm", 0.5373, 0.4739, 0.6624], ["O", 0.304, 0.3994, 0.6902], ["O", 0.5263, 0.4277, 0.736], ["O", 0.9766, 0.4279, 0.491], ["Sm", 0.4327, 0.0086, 0.8208], ["O", 0.6741, 0.036, 0.7291], ["O", 0.0193, 0.7333, 0.9499], ["O", 0.9624, 0.2902, 0.96], ["O", 0.8458, 0.1771, 0.7747], ["O", 0.7546, 0.4625, 0.7029], ["O", 0.2151, 0.5855, 0.9702], ["Sm", 0.7097, 0.2596, 0.5922], ["O", 0.1449, 0.6329, 0.5806], ["O", 0.22, 0.3657, 0.5887], ["Sm", 0.069, 0.4818, 0.9286], ["Sm", 0.0643, 0.9692, 0.8124], ["Sm", 0.9112, 0.2834, 0.8357], ["O", 0.8524, 0.0474, 0.8545], ["O", 0.0603, 0.0168, 0.4867], ["O", 0.8789, 0.8783, 0.99], ["Ti", 0.7499, 0.0387, 0.8075], ["O", 0.8769, 0.8748, 0.4645], ["O", 0.6355, 0.9185, 0.8226], ["Sm", 0.395, 0.3065, 0.557], ["Sm", 0.0152, 0.4773, 0.5613], ["Sm", 0.5393, 0.7617, 0.8741], ["O", 0.7394, 0.3185, 0.8836], ["O", 0.5391, 0.2552, 0.9479], ["O", 0.0762, 0.9626, 0.713], ["Sm", 0.6365, 0.8123, 0.7528], ["Ti", 0.3789, 0.3316, 0.7411], ["Sm", 0.2356, 0.773, 0.9205], ["O", 0.3652, 0.1664, 0.8654], ["O", 0.8317, 0.5385, 0.5809], ["O", 0.0954, 0.1575, 0.842], ["O", 0.2497, 0.1969, 0.5045], ["O", 0.6252, 0.2734, 0.6637], ["O", 0.2658, 0.977, 0.7791], ["O", 0.1587, 0.7272, 0.6835], ["O", 0.1915, 0.6013, 0.8801], ["Sm", 0.474, 0.5631, 0.7903], ["Ti", 0.7896, 0.5489, 0.7547], ["O", 0.7537, 0.2612, 0.5079], ["O", 0.7161, 0.7299, 0.5024], ["Sm", 0.8446, 0.5944, 0.6524], ["O", 0.4548, 0.775, 0.7978], ["O", 0.4749, 0.5464, 0.5067], ["O", 0.3972, 0.6008, 0.6185], ["O", 0.5199, 0.1429, 0.5811], ["Ti", 0.8361, 0.9739, 0.6132], ["Sm", 0.092, 0.5941, 0.8173], ["O", 0.9119, 0.8531, 0.6485], ["Sm", 0.5865, 0.9596, 0.5498], ["Sm", 0.2432, 0.0889, 0.7145], ["Sm", 0.8787, 0.891, 0.9093], ["Sm", 0.9279, 0.1419, 0.5257], ["O", 0.8696, 0.9258, 0.7729], ["O", 0.2331, 0.26, 0.7598], ["O", 0.082, 0.9163, 0.885], ["O", 0.7457, 0.7472, 0.8922], ["O", 0.9329, 0.2819, 0.5777], ["Sm", 0.8982, 0.0715, 0.7138], ["Sm", 0.2987, 0.7815, 0.7443], ["O", 0.2825, 0.8719, 0.5801], ["O", 0.2672, 0.9607, 0.9594], ["O", 0.0014, 0.0212, 0.5873], ["O", 0.449, 0.1868, 0.7258], ["Sm", 0.6422, 0.5972, 0.5561], ["O", 0.614, 0.1117, 0.4667], ["O", 0.4894, 0.6828, 0.7134], ["O", 0.7886, 0.4815, 0.9525], ["O", 0.9582, 0.5705, 0.7503], ["O", 0.6187, 0.1617, 0.8148], ["O", 0.4513, 0.7514, 0.948], ["O", 0.2629, 0.5562, 0.7719], ["O", 0.5406, 0.538, 0.8637], ["Sm", 0.4988, 0.7742, 0.6433], ["O", 0.9497, 0.4976, 0.8679], ["O", 0.3735, 0.3948, 0.9858], ["O", 0.3759, 0.3634, 0.4722], ["O", 0.7676, 0.4155, 0.7942], ["O", 0.1736, 0.3192, 0.9069], ["Sm", 0.0843, 0.2374, 0.6265], ["O", 0.2181, 0.0857, 0.6392], ["Sm", 0.9796, 0.7782, 0.7261], ["Sm", 0.2449, 0.9842, 0.5205], ["Sm", 0.5335, 0.3005, 0.8663], ["O", 0.1242, 0.1257, 0.9869], ["O", 0.759, 0.0444, 0.953], ["Sm", 0.1322, 0.8978, 0.632], ["O", 0.8168, 0.1111, 0.6447], ["O", 0.2562, 0.7957, 0.4898], ["O", 0.4213, 0.3586, 0.8058], ["O", 0.1052, 0.7777, 0.785], ["O", 0.4404, 0.9743, 0.4931], ["O", 0.4017, 0.9282, 0.6909], ["O", 0.0461, 0.2159, 0.6997], ["Sm", 0.7528, 0.5438, 0.8718], ["Sm", 0.3292, 0.6844, 0.5502], ["O", 0.6259, 0.6289, 0.9865], ["Sm", 0.6661, 0.2715, 0.7456], ["Sm", 0.2298, 0.3209, 0.8345], ["O", 0.5637, 0.4057, 0.5833], ["O", 0.0571, 0.3882, 0.8004], ["O", 0.6542, 0.9253, 0.6244]]}, "definitions": "The barrier for holes is the channel's valence edge less the insulator's, and that for electrons is the insulator's conduction edge less the channel's. By our own rule, the glass's valence edge passes over one filled level for every 20 anions, which in oxides usually puts it 0.2 to 0.7 eV under the highest, and with nitrogen can put it further. Its conduction edge passes over up to as many empty levels that are spread over fewer than ten atoms.", "run_times": ["r²SCAN and HSE06 on the channel's crystal in our DFT code (8 atoms): 26 s on 16 vCPUs (Intel Xeon).", "melt, quench and vibrations of the glass with PET-MAD, 6 runs (97 atoms): 1,879 to 2,250 s each on 4 vCPUs (AMD EPYC).", "r²SCAN relaxation of the glass in our DFT code, 6 runs (97 atoms): 173 to 703 s each on 16 vCPUs (AMD EPYC, Intel Xeon).", "levels of the glass in our DFT code, once with HSE06 and twice with dielectric-dependent PBE0, 6 runs (97 atoms): 333 to 604 s each on 16 vCPUs (AMD EPYC, Intel Xeon).", "melt and quench of the insulator on the channel with PET-MAD, 10 runs (206 atoms): 610 to 1,361 s each on 16 vCPUs (AMD EPYC, Intel Xeon).", "r²SCAN relaxation of the stack in our DFT code, 10 runs (206 atoms): 108 to 356 s each on 16 vCPUs (AMD EPYC, Intel Xeon)."]}